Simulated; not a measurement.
{"formula": "MgCu2", "space_group": "Fd-3m", "property": "relaxed structure and ground state", "method": {"name": "r²SCAN", "program": "VASP 6.6.1", "in_general": "The crystal is relaxed with density functional theory in VASP, a plane-wave PAW code, using r²SCAN, a meta-GGA functional, with spin. DFT starts from a learned potential's guess (PET-MAD or PET-OMat) where that lies near the starting structure, and from the starting structure too where the guess goes far. A few collinear magnetic orders are tried wherever a moment survives, and the relaxation keeps the starting symmetry unless such an order lowers it. All this is at 0 K, for perfectly ordered crystals, without zero-point energy, spin–orbit coupling, a Hubbard U or long-range dispersion forces. VASP gives the energies, forces and stresses, and our own optimiser moves the atoms and the cell, with the stress corrected for the finite cutoff."}, "values": {"volume_Å3_per_atom": 14.05, "density_g_per_cm3": 5.96, "formation_energy_eV_per_atom": -0.132, "cohesive_energy_eV_per_atom": 3.3, "band_gap_eV": 0.0, "magnetic_order": "none"}, "structure": {"origin_choice": 2, "cell": {"a": 6.961}, "sites": [["Mg", "8a", 0.125, 0.125, 0.125], ["Cu", "16d", 0.5, 0.5, 0.5]], "relaxed_in": "r²SCAN", "starting_structure": "a measured one from the Crystallography Open Database", "before_relaxation": {"space_group": "Fd-3m", "origin_choice": 2, "cell": {"a": 7.021}, "sites": [["Mg", "8a", 0.125, 0.125, 0.125], ["Cu", "16d", 0.5, 0.5, 0.5]]}}, "measured": ["Measured at an unlisted temperature: a = 7.021 Å (Zeitschrift für Metallkunde 43, 396, 1952; COD 1524810). The relaxed volume is 2.5% smaller."], "notes_on_the_results": {"notes": ["Relaxed MgCu₂: space group Fd-3m, 6 atoms in the primitive cell, 14.05 Å³ per atom, 5.96 g/cm³", "Neighbours: Mg has 12 Cu at 2.89 Å and 4 Mg at 3.01 Å. Cu has 6 Cu at 2.46 Å and 6 Mg at 2.89 Å [icosahedron].", "Formation energy: −0.132 eV per atom, from hcp Mg (space group P6_3/mmc) and fcc Cu (space group Fm-3m).", "Cohesive energy: 3.30 eV per atom, from free atoms. The elements' own are Mg 1.71, Cu 3.89.", "Magnetism: no moments. No lower state came from starting with parallel spins.", "Band gap (r²SCAN): none, so it is a metal. The density of states at the Fermi level, averaged over about 0.1 eV, is 0.38 per eV per atom."]}, "run_times": {"this_calculation": ["VASP, r²SCAN single point, 4 runs (6 atoms): from 26 s (7×7×7 k-mesh, light settings) to 40 s (7×7×7 k-mesh, spin-polarised, light settings) on 4 vCPUs, summing to 2.2 min.", "The learned potential PET-OMat, finite-difference Hessian to precondition DFT's relaxation (6 atoms): 8 s on 4 vCPUs (Intel Xeon).", "VASP, r²SCAN relaxation (6 atoms, 6×6×6 k-mesh, 2 steps): 58 s on 4 vCPUs (Intel Xeon).", "VASP, r²SCAN single point with band energies (6 atoms, 8×8×8 k-mesh, bands at 68 k-points): 1.7 min on 4 vCPUs (Intel Xeon).", "Together these used 20 vCPU-minutes."]}}